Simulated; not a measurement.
{"formula": "MgNiAl4", "space_group": "Pmma", "property": "pair of antisites", "of": {"defect": "Al and Mg on each other's sites", "charge": 0}, "method": {"name": "r²SCAN supercell, relaxed in a fixed cell", "program": "dft", "known_error": "It wasn't checked against measurement; in our tests larger cells changed it by up to 0.52 eV, and may change it by more where the two atoms aren't neighbours or leave their sites."}, "notes": ["Two nearby atoms of unlike elements, from among Al, Mg and Ni, were exchanged in a supercell of 48 atoms that repeats every 10.1 Å, and all atoms were relaxed in the fixed cell.", "An element's sites are numbered in the order in which the structure lists them."], "values": {"energy_to_exchange_two_nearby_atoms_eV": 0.76}, "structure": {"cell": {"a": 7.68, "b": 3.865, "c": 6.524}, "sites": [["Mg", "2e", 0.25, 0, 0.4042], ["Ni", "2e", 0.25, 0, 0.7997], ["Al", "2a", 0, 0, 0], ["Al", "2f", 0.25, 0.5, 0.0588], ["Al", "4j", 0.0637, 0.5, 0.6945]], "relaxed_in": "r²SCAN", "starting_structure": "a calculated one from the Alexandria database"}, "ground_state": {"method": "r²SCAN", "program": "dft", "energy_above_hull_meV_per_atom": 0, "magnetic_order": "none"}, "notes_on_the_results": {"notes": ["The cheapest pair that stays exchanged is Al2–Mg (2.97 Å), whose exchange takes 0.76 eV.", "The mean distance to the atoms that were nearest to each site goes from 2.71 to 2.79 Å with Mg on Al2's site (2 Ni and 6 Al, which end at 2.65 to 2.87 Å) and from 2.58 to 2.39 Å with Al on Mg's site (1 Ni).", "A learned potential (PET-OMat) gave DFT its first guesses, and found no other low minimum by pushing the atoms around this pair, leaving aside any in which it goes back. Also relaxed: Al3–Mg (3.15 Å), 0.04 eV higher; Al3–Mg (3.06 Å), 0.04 eV higher; Al1–Mg (3.26 Å), 0.33 eV higher; Al2–Ni (2.57 Å), 0.99 eV higher; Al1–Ni (2.32 Å), 1.02 eV higher; Mg–Ni (4.06 Å) from its first guess, 2.70 eV higher; Mg–Ni (4.06 Å) from a pushed guess, 3.00 eV higher; Mg–Ni (3.94 Å), 3.55 eV higher. Part of that comparison is only on the relaxation's coarser k-points. Mg–Ni (2.58 Å) doesn't count, since on relaxing one of the two atoms goes back to its own site. A further pair was relaxed only with that potential, which puts Al3–Ni (2.50 Å) higher, though it can misrank them."]}, "run_times": {"this_property": ["The learned potential PET-OMat, relaxations of a supercell with an antisite pair, 2 runs (48 atoms): 28 s (8 defect positions) and 42 s (2 defect positions) on 16 vCPUs (AMD EPYC).", "r²SCAN relaxation in a fixed cell, 4 runs (48 atoms, 3×3×3 k-mesh): from 78 s (10 steps) to 2.8 min (5 steps) on 4 vCPUs, summing to 7.7 min.", "r²SCAN relaxation in a fixed cell, 6 runs (48 atoms, 3×3×3 k-mesh): from 4 s (4 steps) to 4 s (5 steps) on one H100 GPU, summing to 25 s.", "r²SCAN relaxation in a fixed cell, 2 runs (48 atoms, 3×3×3 k-mesh): 31 s (4 steps) and 33 s (5 steps) on 16 vCPUs (AMD EPYC).", "r²SCAN single point, 19 runs: from 10 s (12 atoms, 108 k-points) to 10 min (48 atoms, 3×3×3 k-mesh, spin-polarised) on 4 vCPUs, summing to 52 min.", "r²SCAN single point, 2 runs (48 atoms): 5 s (3×3×3 k-mesh, spin-polarised) and 9 s (6×6×6 k-mesh) on one H100 GPU.", "r²SCAN single point, 5 runs (48 atoms): from 47 s (3×3×3 k-mesh, spin-polarised) to 3.4 min (6×6×6 k-mesh) on 16 vCPUs (AMD EPYC), summing to 9.1 min.", "Together these used 7.0 vCPU-hours and 39 s of an H100.", "Its runs, timed or not, include those on the perfect crystal."]}}